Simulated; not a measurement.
{"formula": "NiP", "space_group": "Cmc2_1", "property": "orbital make-up of the electronic states", "method": {"name": "r²SCAN, with Löwdin's projections of the states", "program": "our DFT code", "known_error": "In our tests on 61 crystals, our DFT code and VASP agreed within 0.05 eV on a centre and 1 point on a share nine times in ten, but another choice of orbitals often changes a share by 10 to 60% of itself, and typically moves a centre by 0.1 eV, or by 0.3 for an early metal's d and 0.7 for a metal's p."}, "notes": ["Our DFT code projects the states on free atoms' orbitals, made orthogonal by Löwdin's method, and our own script averages over energy, so counts and shares are approximate.", "A shell's centre is the mean energy of the middle 80% of its filled states, over all its element's atoms, and its marks are the means around their 10% and 90% points. Its count includes its share of the bonds, so a formally empty shell has one too.", "Energies are from the Fermi level, and states are counted down to −12 eV, or −17 for P 3p. A shell may have gaps between its marks, so its centre is a mean and needn't be a level. Weight in a distant band can pull a mark far out, and the centre too.", "Densities of states are of both spins, and are converged to about 5%, except beside narrow peaks and in dips. Those at the Fermi level are averaged over about 0.1 eV, so beside a steep edge they take in its tail.", "The rest of the states lies in shells that aren't named, such as most elements' outer s, or in no orbital, as between the atoms. Most metals' empty p shells aren't projected on, so their neighbours' counts and shares take in part of that weight."], "structure": {"cell": {"a": 10.098, "b": 5.89, "c": 4.941}, "sites": [["Ni", "4a", 0, 0.0527, 0], ["Ni", "8b", 0.1463, 0.4437, 0.0303], ["P", "4a", 0, 0.3115, 0.3423], ["P", "8b", 0.1602, 0.1876, 0.6934]], "relaxed_in": "r²SCAN", "starting_structure": "a calculated one from the Materials Project"}, "values": {"filled_shells": {"Ni 3d": {"electrons_per_atom": 8.8, "centre_eV": -2.96, "lower_mark_eV": -5.2, "upper_mark_eV": -1.3}, "P 3p": {"electrons_per_atom": 3.6, "centre_eV": -5.16, "lower_mark_eV": -8.8, "upper_mark_eV": -1.6}}, "states_at_the_fermi_level_per_eV_per_atom": 0.37, "mean_states_per_eV_per_atom_in_ranges_from_the_fermi_level": {"−1.5 to 0 eV": 0.49, "−0.3 to 0 eV": 0.37, "0 to 0.3 eV": 0.44, "0 to 1.5 eV": 0.41}, "shares_at_the_fermi_level_percent": {"Ni 3d": 56, "P 3p": 30, "the rest": 14}, "states_at_the_fermi_level_per_eV_per_atom_of_its_element": {"Ni 3d": 0.42, "P 3p": 0.23}}, "ground_state": {"method": "r²SCAN", "program": "our DFT code", "energy_above_hull_meV_per_atom": 45, "magnetic_order": "none"}, "notes_on_the_results": {"notes": ["Within 1.5 eV of the Fermi level the density of states, per eV and atom and averaged over about 0.1 eV, is highest (0.76) at −1.20 eV. Within 1.5 eV of the Fermi level it is lowest (0.27) at +1.20 eV.", "The remaining notes are on the crystal's structure and ground state.", "Another structure of this formula, a measured one (COD 1537574) in space group Pbca, lies 28 meV per atom below the crystal."]}, "run_times": {"this_property": ["Our DFT code, r²SCAN single point with density of states (12 atoms, 7×7×7 k-mesh, 13×13×13 k-mesh for the density of states): 43 s on 16 vCPUs (AMD EPYC)."]}}